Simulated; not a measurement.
{"film": "amorphous In–Ga oxide (In:Ga = 3:1)", "defect": "one or two trapped holes", "series": "Trapped holes in amorphous In–Ga oxide (In:Ga = 3:1), from site to site", "method": "Plane-wave PAW DFT in our DFT code, at the one k-point (¼, ¼, ¼) and at the film's own fixed lattice. r²SCAN found the structures, with the middle of a smooth cutoff at 330 eV in the searches and then at 540 eV. HSE06, DD-PBE0 and HISS are single points at those structures, at 510 eV. DD-PBE0 has 1/ε∞ = 0.255 of exact exchange, by the film's calculated ε∞, and HISS is a double range-separated hybrid. An even number of electrons was relaxed without spin, and then tested for a lower magnetic state in r²SCAN, but not in the hybrids. \"HSE06, relaxed\" is no single point, but has each structure converged again in HSE06. At each charge DFT relaxed starting structures about the site. Where a first round of those gave a form of the wanted sort, with an even number of electrons, a learned potential proposed more. The lowest form of that sort was taken, which needn't be the lowest in the cell. Where hops were searched, it then settled, step by step, into any lower minimum that it reaches with its charge kept, either over less than 0.2 eV or, if that minimum is no hop away, by a way no higher than its lowest hop. The film wasn't annealed about it. No atom comes or goes, and charge 0 is the perfect film. At +2 two O are bonded, as a peroxide. The first starts lay within about 3.5 Å of the chosen O, and were followed wherever they relaxed to. At +1 one hole is trapped, within 4.2 Å of the chosen O, and may lie on other atoms. A single hole counts as trapped if two atoms have at least 0.45 of its spin in r²SCAN, by Hirshfeld's moments. r²SCAN tends to spread a hole, and to distort the film too little about it. It may find none where a hybrid would, and the hybrids' single points may bind one too weakly. That, or a missed form, would make the correlation energy U too low. So a hole was also relaxed in HSE06 directly, with the metals pushed back from one O near the defect, and the spin set there. It began from r²SCAN's lowest minimum, or from the form with no hole, and r²SCAN's starts may include its result. In \"HSE06, relaxed\", levels and comparisons between sites take the lower of the two forms, unless that hole went over 4.2 Å away. Where it's over 0.1 eV the lower, those comparisons leave out the other methods' values that involve this charge, as a film's means always do. They leave out those values in every method where HSE06's hole didn't stay at the defect, and r²SCAN's lies over 0.2 eV above one that spread or went elsewhere. A formation energy has the Fermi level at the same method's conduction edge and has Kumagai and Oba's correction for a charge's images. A level (q/q′) is the Fermi level at which those charges' lowest forms tie. Unless they say otherwise, levels are counted from the same method's conduction edge in the perfect cell, with its atoms at rest, so a positive one is in the band. The valence edge is that cell's highest filled level, and a level under it means that the holes would rather be in the band. Two charges' forms may lie at different places, and what is calculated from both then includes the energy of that move. The edges are from a 2×2×2 mesh through Γ. Electrons that spread over more than a quarter of the atoms are the band's, and give no value. Atoms' charges and spins, lengths and harmonic wavenumbers are r²SCAN's, the last with all but the defect's own atoms held. A free energy adds the ideal gases, those atoms' modes and an O₂'s spin states, less the chosen O's three modes for each O of the film that those atoms include or replace, and no other change in the film's vibrations or edges. To see whether the glass itself had relaxed, each of r²SCAN's forms was undone and relaxed, which can miss a gain. A form one hop away wasn't, and may include one. It's the end of a hop that was recorded, and others may end lower. In, Ga and Zn count as bonded to O, F or N within 2.65, 2.35 and 2.5 Å, and to Cl within 0.35 more. Two anions are bonded within 2.1 Å, or 2.3 with Cl. A metal's count of O leaves out an added O₂. Its bond to O is broken or made if it passes that length by 0.15 Å on both sides. Coordinates are in Å from the middle of the defect's anions, or from the O that has most of a lone hole, as are a form's distances to the chosen site and to other forms. The film's change leaves out any atom that is added or taken out, with its bonds.", "film's_making": "The film is modelled by 8 cubic, periodic and stoichiometric cells of 180 atoms, with no surface and no hydrogen of their own. A learned potential cooled each from a melt, at 10 K/ps from 1,900 to 700 K, at no pressure. r²SCAN relaxed the cells to zero pressure, though a cube keeps a shear stress of about 1 GPa, and aged them: it put a vacancy (neutral, and +2) or a proton at each O, or a hydride beside each metal atom, relaxed, undid that and relaxed again, and kept any form that was over 0.04 eV lower with no O–O or metal–metal bond. A wider search can still find lower ones. A sputtered or ALD film isn't made so, and its structure may differ.", "known_errors": "At 30 sites of ten such defects in three compositions, r²SCAN's search was repeated with up to twice the starts and other random shakes. Of their 55 forms, 51 kept their energy within 0.05 eV. The other four differed by 0.3 to 0.5 eV (20 to 35% of r²SCAN's mean gap), two each way, so a search can miss a lower form. In cells four times as large, relaxed again in r²SCAN at the lower cutoff and with no new search, 55 formation energies moved by 0.13 eV, and 39 levels by 0.12 (root mean squares; both about 9% of that gap). Those of charged added O, of two holes and of two trapped electrons moved by up to 0.5. One lone hole spread further there. At the same structures, 16 r²SCAN levels differed in VASP by 0.04 eV, and 47 formation energies by 0.08 (root mean squares; 3 and 6% of that gap). From each method's conduction edge, 27 two-electron levels of added O, and of N, F or Cl in an O's place, lay on average 0.60 eV higher in r²SCAN than in the RPA with G₀W₀'s edge, and 0.42 higher in HSE06 (20 and 14% of G₀W₀'s gap). DD-PBE0's and HISS's differed from the RPA's by 2 and 4% of it (root mean squares).", "lab_check": "No energy or level of this defect in an amorphous film was compared with a measurement, so those and their trends with composition are unchecked. We found no sound measured energy of a peroxide of In, Ga or Zn. In crystals, the enthalpies of making Li₂O₂, SrO₂ and BaO₂ from their metals' oxides and O₂ were compared with measured ones, at 298 K and with r²SCAN's harmonic modes. HSE06's were too high by 0.29 eV for each added O (a root mean square; 49% of their size), which misses our bar of 0.2 eV, DD-PBE0's by 49%, HISS's by 41% and r²SCAN's by 27%. HSE06's changes between metals were off by 17% of the measured changes, within our bar of 50%. In crystalline β-Ga₂O₃ a spin resonance is put down to a hole that traps itself on one O, though that is disputed. r²SCAN's search found none there, which is a miss. HSE06's direct relaxation was added after that, and so doesn't count, but traps one, with its level 0.14 eV (3% of the gap) over the valence edge. HSE06's gap of amorphous InGaZnO₄ is 21% under measured ones, and DD-PBE0's and HISS's are 8 to 9% over.", "cell": {"atoms": "In54 Ga18 O108", "side_Å": 13.28, "film's_density_g/cm³": 6.51}, "site": "cell 6, site 90, an O that was chosen for having the largest share of its cell's highest filled level in r²SCAN", "that_O_in_the_perfect_film": {"its_metals_(and_how_many_O_each_has)": "In at 2.02 Å (5 O), In at 2.05 Å (5 O), In at 2.10 Å (6 O)", "Bader_charge_e": -1.27, "electron's_potential_energy_over_the_mean_at_O_eV": 0.4, "atoms_within_3.5_Å_of_it_xyz": "O 0.00 0.00 0.00; In 1.46 -0.38 -1.35; In -0.69 -0.95 1.68; In -0.83 1.89 -0.34; O -1.73 0.60 -2.04; O 0.64 0.51 2.66; O 2.89 0.53 0.12; O -2.55 -1.39 0.89; O 0.76 -2.25 -1.91; O -2.69 1.47 0.50; O 0.53 2.79 -1.50; In -3.28 -0.25 -0.75; O -0.24 3.12 1.32"}, "cell's_gap_eV": {"r²SCAN": 1.39, "HSE06": 2.37, "DD-PBE0": 3.1, "HISS": 3.29, "HSE06, relaxed": 2.41}, "calculated_static_permittivity_in_the_correction": 15.0, "charges": [{"charge": "+2", "starting_structures": "48", "it_is": "a peroxide ion", "bonds": ["O–O at 1.514 Å"], "its_anions": [{"atom": "O", "its_metals_(and_how_many_O_each_has)": "In at 2.12 Å (6 O), In at 2.14 Å (5 O)", "Bader_charge_e": -0.73}, {"atom": "O", "its_metals_(and_how_many_O_each_has)": "In at 2.16 Å (6 O), In at 2.20 Å (6 O), In at 2.63 Å (7 O)", "Bader_charge_e": -0.72}], "from_the_chosen_site_Å": 1.44, "film's_change": {"furthest_move": "O by 1.06 Å", "move_over_0.5_Å": "5 O", "bonds_broken": "3 In–O", "bonds_made": "1 In–O"}, "atoms_within_3.5_Å_xyz": "O 0.01 0.41 0.63; O -0.01 -0.41 -0.63; In 1.55 1.14 -0.64; In -1.08 -2.27 -0.93; In -0.84 0.12 2.58; O -1.78 1.79 -1.12; In -1.64 0.27 -2.59; O 3.03 -0.39 -0.60; O -2.79 -0.96 -1.10; O -2.66 -0.24 1.74; O 0.80 3.08 -0.61; In -0.91 3.13 0.45; O 2.84 1.69 1.01; In -3.37 0.92 0.09", "its_own_atoms'_wavenumbers_cm⁻¹": [845, 524, 431, 253, 203, 151], "formation_energy_eV": {"r²SCAN": 2.49, "HSE06": 2.73, "DD-PBE0": 3.38, "HISS": 3.68, "HSE06, relaxed": 2.75}, "of_which_the_images'_correction_in_r²SCAN_eV": 0.36}, {"charge": "+1", "starting_structures": "11", "atoms_with_at_least_0.1_of_the_hole's_spin": [{"atom": "O", "its_metals_(and_how_many_O_each_has)": "In at 2.16 Å (6 O), Ga at 2.20 Å (6 O), In at 2.22 Å (6 O), In at 2.39 Å (6 O)", "Bader_charge_e": -1.06, "spin": 0.42}, {"atom": "O", "its_metals_(and_how_many_O_each_has)": "In at 2.08 Å (5 O), In at 2.13 Å (6 O), In at 2.15 Å (5 O)", "Bader_charge_e": -1.04, "spin": 0.41, "from_the_first_Å": 2.37}], "from_the_chosen_site_Å": 2.55, "film's_change": {"furthest_move": "O by 0.26 Å"}, "atoms_within_3.5_Å_xyz": "O 0.00 0.00 0.00; In -0.06 -1.45 -1.60; Ga -0.95 1.61 -1.15; In -1.69 -0.76 1.21; O 1.48 -0.45 1.80; In 0.77 1.55 1.65; O -2.50 1.00 -0.05; O -1.01 0.28 -2.50; O -1.05 -2.64 -0.02; O -1.07 0.97 2.45; O -0.57 2.82 0.32; O 2.15 2.27 0.39; In 3.06 -0.83 0.51; O 1.60 -0.76 -2.69; O 0.56 2.46 -2.14", "formation_energy_eV": {"r²SCAN": 1.37, "HSE06": 1.77, "DD-PBE0": 2.11, "HISS": 2.38, "HSE06, relaxed": 1.77}, "of_which_the_images'_correction_in_r²SCAN_eV": 0.11, "the_hole_as_it_relaxed_in_HSE06_directly,_with_that_method's_lengths_and_spins": {"atoms_with_at_least_0.1_of_the_hole's_spin": [{"atom": "O", "its_metals_(and_how_many_O_each_has)": "In at 2.17 Å (6 O), In at 2.20 Å (7 O), Ga at 2.31 Å (6 O), In at 2.38 Å (6 O)", "spin": 0.52}, {"atom": "O", "its_metals_(and_how_many_O_each_has)": "In at 2.07 Å (5 O), In at 2.12 Å (6 O), In at 2.16 Å (5 O)", "spin": 0.38, "from_the_first_Å": 2.28}], "from_the_chosen_site_Å": 2.49, "from_the_other_charges'_forms_Å": {"+2": 2.5}, "film's_change": {"furthest_move": "O by 0.28 Å"}, "formation_energy_eV": {"HSE06, relaxed": 1.77}}}], "between_the_charges'_forms_in_r²SCAN_Å": {"+2 and +1": 2.6}, "levels_from_the_conduction_edge_eV": {"(+2/0)": {"r²SCAN": -1.25, "HSE06": -1.36, "DD-PBE0": -1.69, "HISS": -1.84, "HSE06, relaxed": -1.37}, "(+2/+1)": {"r²SCAN": -1.12, "HSE06": -0.96, "DD-PBE0": -1.28, "HISS": -1.3, "HSE06, relaxed": -0.98}, "(+1/0)": {"r²SCAN": -1.37, "HSE06": -1.77, "DD-PBE0": -2.11, "HISS": -2.38, "HSE06, relaxed": -1.77}}, "those_levels_over_the_valence_edge_eV": {"(+2/0)": {"r²SCAN": 0.14, "HSE06": 1.0, "DD-PBE0": 1.41, "HISS": 1.45, "HSE06, relaxed": 1.03}, "(+2/+1)": {"r²SCAN": 0.27, "HSE06": 1.41, "DD-PBE0": 1.83, "HISS": 1.99, "HSE06, relaxed": 1.43}, "(+1/0)": {"r²SCAN": 0.01, "HSE06": 0.6, "DD-PBE0": 1.0, "HISS": 0.91, "HSE06, relaxed": 0.64}}, "correlation_energy_U,_the_second_electron's_level_less_the_first's_eV": {"r²SCAN": -0.25, "HSE06": -0.81, "DD-PBE0": -0.83, "HISS": -1.08, "HSE06, relaxed": -0.79}, "note_on_the_runs": "A run of rough relaxations has up to four, with the time of all and the steps of the longest.", "run_times": ["rough r²SCAN relaxations of a search, in our DFT code, 32 runs (180 atoms): 156 to 3,172 s each on 4 vCPUs (AMD EPYC, Intel Xeon).", "relaxations with a learned potential, and not DFT (180 atoms): 8 s on one shared H100.", "r²SCAN relaxation and single point, in our DFT code, 3 runs (180 atoms): 277 to 1,301 s each on 8 vCPUs (AMD EPYC, Intel Xeon).", "single points in HSE06, DD-PBE0, HISS, with the search for lower states, in our DFT code, 2 runs (180 atoms): 51 to 171 s each on one H100.", "HSE06 relaxation and single point, in our DFT code, 3 runs (180 atoms): 23 to 63 s each on one H100.", "r²SCAN force constants by finite differences, in our DFT code, 2 runs (180 atoms): 403 to 570 s each on 8 vCPUs (Intel Xeon).", "rough r²SCAN relaxations of a search, in our DFT code (180 atoms): 71 s on 8 vCPUs (AMD EPYC).", "single points in HSE06, DD-PBE0, HISS, with the search for lower states, in our DFT code (180 atoms): 37 s on one H200.", "HSE06 relaxation and single point, in our DFT code (180 atoms): 20 s on one H200.", "single points in r²SCAN, HSE06, DD-PBE0, HISS, with the search for lower states, in our DFT code (180 atoms): 144 s on one H200.", "single points in HSE06, with the search for lower states, in our DFT code (180 atoms): 40 s on one H200."]}